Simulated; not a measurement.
{"formula": "Mg4Ta2O9", "space_group": "P-3c1", "property": "the gap and the moments in a hybrid functional", "method": {"name": "a hybrid functional, starting from the crystal as relaxed in r²SCAN", "program": "dft", "settings": {"hybrid": "r2SCAN0"}, "run_in": "r²SCAN0", "as_run": ["The DFT code calculated the crystal as relaxed in r²SCAN, with no atom moved, in r²SCAN0, which has 25% exact exchange at every range, with the rest of exchange and correlation from r²SCAN."], "in_general": "Bands and any moments are made self-consistent in the hybrid from the ground state's magnetic order, with atoms held and without spin–orbit coupling. The less a crystal screens, the more exact exchange it needs. In our tests against 125 nonmagnetic solids' measured gaps, HSE06 was mostly nearer where PBE0 gave under 5 eV, which averaged 0.5 too wide. PBE0 was nearer above. Beyond 6.5 eV both fell short. The DFT code gives the levels and the moments, and our own scripts find the band edges among them."}, "notes": ["The DFT code calculated the crystal as relaxed in r²SCAN, with no atom moved, in r²SCAN0, which has 25% exact exchange at every range, with the rest of exchange and correlation from r²SCAN."], "values": {"band_gap_by_r²SCAN0_in_eV": 7.08}, "structure": {"cell": {"a": 5.155, "c": 14.029}, "sites": [["Mg", "4d", "1/3", "2/3", 0.0162], ["Mg", "4d", "1/3", "2/3", 0.3094], ["Ta", "4c", 0, 0, 0.1427], ["O", "6f", 0.2885, 0, 0.25], ["O", "12g", 0.0287, 0.3467, 0.9153]], "relaxed_in": "r²SCAN", "starting_structure": "a measured one from the Crystallography Open Database"}, "notes_on_the_results": {"notes": ["Band gap (r²SCAN0): 7.08 eV, direct, at Γ. r²SCAN's own gap is 4.85 eV, and direct."]}, "run_times": {"this_calculation": ["r²SCAN0 single point with band energies (30 atoms, 36 k-points, bands at 3 k-points): 2.5 min on 16 vCPUs (AMD EPYC)."]}}